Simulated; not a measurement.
{"formula": "AlF3", "space_group": "R-3c", "property": "a dopant's or impurity's charge states, levels and formation energy", "of": {"defect": "Mo on Al's site"}, "series": ["Guests on Al's site in AlF3 (R-3c)", "Mo on Al's site in different crystals"], "results": {"r²SCAN": {"method": {"name": "r²SCAN supercell at one k-point, searched from several starting structures in PBEsol, with more supplied afterwards, corrected for its size, and set against HSE06's band edges, with the energies of the states that are stable or nearly so from a larger supercell of 152 atoms", "program": "VASP 6.6.1 for the supercells and the alignment of the band edges, and our DFT code for the host's permittivities, gap in HSE06 and competing phases, with our own scripts for the search, the relaxations and the size correction", "known_error": "As it's run here, against 33 measured levels of 4d and 5d metals on a site (21 in Si or Ge), this method was 0.18 eV off on average, or 14% of the gap (35% at worst), and mostly too high, where guessing mid-gap is 26% off. Any that it didn't find in the gap (5) count as at its edge. That passed our mark. The tests of the method as it's run here weren't blind: the calculation, and our rules for which values count, were refined after results on those cases had been seen, though nothing was fitted to them. Formation energies were checked only for 8 interstitial 3d metals in Si, and were 0.43 eV (16%) from measured ones on average, and mostly too low.", "formation_energies": "They are VASP's, all lowered by 0.24 eV, which is our DFT code's difference from it on single points at a charge of 0, each with its own elements. That is because VASP's PAW files here are lighter. At a charge of +3 the shifted energy still lies about 0.24 eV above our DFT code's."}, "values": {"host_band_gap_in_HSE06_eV": 10.52, "stable_charges": [3, 2, 1, 0, -1, -2], "transition_levels": [{"charges": "+3/+2", "above_valence_band_eV": 0.79, "below_conduction_band_eV": 9.72}, {"charges": "+2/+1", "above_valence_band_eV": 2.47, "below_conduction_band_eV": 8.05}, {"charges": "+1/0", "above_valence_band_eV": 4.59, "below_conduction_band_eV": 5.92}, {"charges": "0/-1", "above_valence_band_eV": 9.6, "below_conduction_band_eV": 0.92}, {"charges": "-1/-2", "above_valence_band_eV": 10.38, "below_conduction_band_eV": 0.14}], "formation_energy_with_fermi_level_at_valence_band_top_eV": {"+3": -7.27, "+2": -6.47, "+1": -4.0, "0": 0.59, "-1": 10.19, "-2": 20.57}, "formation_energy_with_fermi_level_in_mid_gap_eV": 0.59, "growth_for_these_energies": {"favours_the_defect": "most", "chemical_potentials_from_elements_at_0_K_eV": {"Mo": 0.0, "Al": -5.07}, "in_equilibrium_with": ["solid MoF₃ from the Materials Project"]}, "unpaired_electrons": {"+3": 0, "+2": 1, "+1": 2, "0": 3, "-1": 2, "-2": 3}, "capture_of_a_carrier": {"charge_before": 1, "captures": "electron", "zero_phonon_line_eV": 5.92, "relaxation_energy_eV": 1.43, "mean_phonon_energy_meV": 87, "huang_rhys_factor": 16.4, "classical_barrier_to_nonradiative_capture_eV": 3.52, "emission_peak_if_radiative_eV": 4.49, "emission_width_at_300_K_eV": 0.86}, "further_charges_may_be_stable": true}, "bader_charges": {"method": "Bader's partition of r²SCAN's density in our DFT code, on VASP's structures and spins, in units of e. They are usually much smaller than formal charges.", "by_the_cell's_charge": {"+3": {"guest": 3.29, "atom_that_it_replaces": 2.66, "nearest_neighbours": [{"element": "F", "count": 6, "mean_charge": -0.57, "in_the_perfect_crystal": -0.89}]}, "+2": {"guest": 3.0, "atom_that_it_replaces": 2.66, "nearest_neighbours": [{"element": "F", "count": 6, "mean_charge": -0.66, "in_the_perfect_crystal": -0.89}]}, "+1": {"guest": 2.64, "atom_that_it_replaces": 2.66, "nearest_neighbours": [{"element": "F", "count": 6, "mean_charge": -0.74, "in_the_perfect_crystal": -0.89}]}, "0": {"guest": 2.18, "atom_that_it_replaces": 2.66, "nearest_neighbours": [{"element": "F", "count": 6, "mean_charge": -0.81, "in_the_perfect_crystal": -0.89}]}, "−1": {"guest": 1.56, "atom_that_it_replaces": 2.66, "nearest_neighbours": [{"element": "F", "count": 6, "mean_charge": -0.85, "in_the_perfect_crystal": -0.89}]}, "−2": {"guest": 0.99, "atom_that_it_replaces": 2.66, "nearest_neighbours": [{"element": "F", "count": 5, "mean_charge": -0.84, "in_the_perfect_crystal": -0.89}]}}}, "second_code": {"method": "Our DFT code repeated the stable states in r²SCAN as single points on VASP's structures and spins, with its own PAW files and its own energies of the elements. It then searched each for a lower electronic state, with the spin free and the atoms held. The structures, the band edges, any change in a larger supercell and any hydrogen-like estimate are taken from the first calculation, so those aren't checked.", "levels_above_valence_band": {"(+3/+2)": {"VASP_eV": 0.79, "dft_eV": 0.93, "difference_as_percent_of_the_gap": 1.3}, "(+2/+1)": {"VASP_eV": 2.47, "dft_eV": 2.55, "difference_as_percent_of_the_gap": 0.8}, "(+1/0)": {"VASP_eV": 4.59, "dft_eV": 4.61, "difference_as_percent_of_the_gap": 0.2}, "(0/−1)": {"VASP_eV": 9.6, "dft_eV": 9.57, "difference_as_percent_of_the_gap": -0.3}, "(−1/−2)": {"VASP_eV": 10.38, "dft_eV": 10.42, "difference_as_percent_of_the_gap": 0.4}}, "formation_energy_from_the_elements_in_mid_gap": {"VASP_eV": 5.9, "dft_eV": 5.66, "difference_as_percent": -4.1}, "search_by_charge": {"+3": "It found no state more than 0.05 eV lower.", "+2": "It found no state more than 0.05 eV lower.", "+1": "It found no state more than 0.05 eV lower.", "0": "It found no state more than 0.05 eV lower.", "−1": "It found no state more than 0.05 eV lower.", "−2": "It found no state more than 0.05 eV lower."}}, "g0w0": {"method": "Our DFT code ran G₀W₀ from r²SCAN, without spin–orbit coupling, on the host's own cell, with a k-mesh of 3×3×3, and on the defect's closed shells, with the supercell's 64 sites and one k-point. A closed shell's quasiparticle gives the level with the atoms held, and our own code corrects that for the cell's size, taking its charge as a point. VASP's energy of the relaxation that follows is added where an electron leaves, and subtracted where one arrives. A level that takes several electrons at once is the mean of its steps. These levels weren't converged in the cell's size or checked against measurements, and a d or f level can depend strongly on the functional from which G₀W₀ starts.", "host's_gap_eV": 13.68, "levels": {"(+3/+2)": {"r²SCAN's_level_as_percent_of_HSE06's_gap": 8, "doubt": "Our DFT code warned of this quasiparticle, or it mixes several of r²SCAN's orbitals.", "G₀W₀'s_level_above_its_valence_band_eV": 1.94, "as_percent_of_its_gap": 14, "steps": [{"from_charge": 3, "to_charge": 2, "G₀W₀'s_level_with_the_atoms_held_eV": 3.38, "r²SCAN's_relaxation_energy_eV": 1.29, "change_in_a_larger_supercell_eV": -0.15}]}}}}, "HSE06": {"method": {"name": "HSE06 supercell at one k-point, with the atoms relaxed from where r²SCAN left them after a search in PBEsol, and also from where the other hybrid did, and from the structures that were supplied afterwards, and corrected for its size, with r²SCAN's changes of energy in a larger supercell of 152 atoms", "program": "Our DFT code, after the semilocal runs in VASP 6.6.1, with our own scripts for the search, the relaxations and the size correction", "known_error": "As it's run here, against 33 measured levels of 4d and 5d metals on a site (21 in Si or Ge), this method was 0.12 eV off on average, or 10% of the gap (32% at worst), and mostly too high, where guessing mid-gap is 26% off. Any that it didn't find in the gap (6) count as at its edge. That passed our mark. The tests of the method as it's run here weren't blind: the calculation, and our rules for which values count, were refined after results on those cases had been seen, though nothing was fitted to them."}, "values": {"host_band_gap_eV": 10.54, "stable_charges": [3, 2, 1, 0, -1], "transition_levels": [{"charges": "+3/+2", "above_valence_band_eV": 0.58, "below_conduction_band_eV": 9.96}, {"charges": "+2/+1", "above_valence_band_eV": 2.28, "below_conduction_band_eV": 8.27}, {"charges": "+1/0", "above_valence_band_eV": 4.49, "below_conduction_band_eV": 6.06}, {"charges": "0/-1", "above_valence_band_eV": 9.41, "below_conduction_band_eV": 1.13}], "capture_of_a_carrier": {"charge_before": 1, "captures": "electron", "zero_phonon_line_eV": 6.06, "relaxation_energy_eV": 1.52, "mean_phonon_energy_meV": 88, "huang_rhys_factor": 17.3, "classical_barrier_to_nonradiative_capture_eV": 3.39, "emission_peak_if_radiative_eV": 4.54, "emission_width_at_300_K_eV": 0.89}}}, "DD-RSH-CAM": {"method": {"name": "DD-RSH-CAM supercell at one k-point, with the atoms relaxed from where r²SCAN left them after a search in PBEsol, and also from where the other hybrid did, and from the structures that were supplied afterwards, and corrected for its size, with r²SCAN's changes of energy in a larger supercell of 152 atoms", "program": "Our DFT code, after the semilocal runs in VASP 6.6.1, with our own scripts for the search, the relaxations and the size correction", "known_error": "As it's run here, against 31 measured levels of 4d and 5d metals on a site (21 in Si or Ge), this method was 0.17 eV off on average, or 13% of the gap (32% at worst), and mostly too high, where guessing mid-gap is 25% off. Any that it didn't find in the gap (6) count as at its edge. That passed our mark. It gave no value for 2 more. The tests of the method as it's run here weren't blind: the calculation, and our rules for which values count, were refined after results on those cases had been seen, though nothing was fitted to them."}, "values": {"host_band_gap_eV": 15.53, "stable_charges": [3, 2, 1, 0, -1, -2, -3], "transition_levels": [{"charges": "+3/+2", "above_valence_band_eV": 2.43, "below_conduction_band_eV": 13.1}, {"charges": "+2/+1", "above_valence_band_eV": 4.46, "below_conduction_band_eV": 11.07}, {"charges": "+1/0", "above_valence_band_eV": 7.12, "below_conduction_band_eV": 8.4}, {"charges": "0/-1", "above_valence_band_eV": 12.89, "below_conduction_band_eV": 2.64}, {"charges": "-1/-2", "above_valence_band_eV": 14.51, "below_conduction_band_eV": 1.02}, {"charges": "-2/-3", "above_valence_band_eV": 14.74, "below_conduction_band_eV": 0.78}], "capture_of_a_carrier": {"charge_before": 1, "captures": "electron", "zero_phonon_line_eV": 8.4, "relaxation_energy_eV": 1.59, "mean_phonon_energy_meV": 95, "huang_rhys_factor": 16.8, "classical_barrier_to_nonradiative_capture_eV": 7.29, "emission_peak_if_radiative_eV": 6.81, "emission_width_at_300_K_eV": 0.94}}}}, "agreement": "The functionals r²SCAN, HSE06 and DD-RSH-CAM agree that this defect can turn positive (a donor level) or negative (an acceptor level), but not on its charges: in r²SCAN it is stable at a charge of +3, +2, +1, 0, −1 and −2; in HSE06 at +3, +2, +1, 0 and −1; in DD-RSH-CAM at +3, +2, +1, 0, −1, −2 and −3. A level counts here however deep it is, and needn't dope the crystal. Further charges may be stable in r²SCAN. Of the levels that can be compared, (+3/+2) differs most: r²SCAN, HSE06 and DD-RSH-CAM put it 8%, 6% and 16% of the way up their gaps, and differ by 10% of the gap. These results aren't independent: they share the structures that were supplied, the hybrids otherwise start from r²SCAN's structures and spins, or from each other's, and try no other charge, and r²SCAN takes HSE06's band edges. At a charge of −3 their spins differ, with a net moment of 0 μB in r²SCAN, 2 μB in HSE06 and 2 μB in DD-RSH-CAM.", "formation_energy_from_the_elements_in_mid_gap": {"about": "The guest comes from its element at 0 K, and any atom that it replaces returns to its own, so no compound limits their chemical potentials. The Fermi level is in the middle of HSE06's gap, and each method has its own lowest charge there. The elements have r²SCAN's structures and magnetic orders in each method, but for weak moments and moves worth under 0.05 eV, and any change that r²SCAN found in a larger supercell is added in each. Unless it's noted otherwise, the r²SCAN and rev-vdW-DF2 values are VASP's, shifted by our DFT code's difference from it on single points in r²SCAN. The HSE06 value comes from the same code and supercells as its levels, with no dispersion forces. The rev-vdW-DF2 value comes from single points in VASP on r²SCAN's structures and spins, at each charge within 0.5 eV of the lowest in r²SCAN. HSE06's and rev-vdW-DF2's formation energies haven't been checked against measurements. HSE06's value rests on elemental Mo, and a hybrid is poorly suited to a metal with partly filled d bands. The shift of VASP's values is 0.24 eV downwards.", "r²SCAN": {"program": "VASP, shifted towards our DFT code", "charge": 0, "energy_eV": 5.66}, "HSE06": {"program": "our DFT code", "charge": 0, "energy_eV": 5.4, "by_charge_with_fermi_level_at_valence_band_top_eV": {"+3": -1.95, "+2": -1.36, "+1": 0.91, "0": 5.4, "−1": 14.81}}, "rev-vdW-DF2": {"program": "VASP, shifted towards our DFT code", "charge": 0, "energy_eV": 6.07}, "agreement": {"on_the_sign": "they agree", "spread_eV": 0.67, "spread_as_percent_of_the_mean_size": 12}}, "explaining_quantities": {"about": "These are for the first supercell, and the charges that came out stable, except those whose energy is only an estimate. Each functional relaxes from the last one's structure, and stops once it's predicted to gain under 8 meV more (16 in r²SCAN, after its first step), so distances may be a few hundredths of an Å off its own minimum, or still the last one's. One k-point can split bonds that should be equal, by as much as 6% for a soft centre in a narrow gap, and so a splitting of that size doesn't show a real distortion. A guest's move off its site may be false too. Orbitals are Kohn–Sham ones at the supercell's one k-point, which misses the band edges, and count from that functional's own valence-band top with no correction for the cell's charge, so they aren't transition levels. The nearest atoms needn't all be bonded.", "host_band_edges_on_r²SCAN's_structure_with_the_mean_potentials_aligned": {"r²SCAN": {"valence_band_top_eV": 0.0, "conduction_band_bottom_eV": 9.08}, "HSE06": {"valence_band_top_eV": -1.18, "conduction_band_bottom_eV": 9.34}}, "host_static_permittivity_in_r²SCAN_principal_values": [4.7, 4.7, 5.0], "r²SCAN": {"moments_and_shares": "within VASP's atomic spheres", "nearest_atoms_of_the_replaced_atom_Å": {"F": [1.8, 1.8, 1.8, 1.8, 1.8, 1.8]}, "by_charge": {"+3": {"no_atom_moved_in_this_functional": true, "nearest_atoms_Å": {"F": [1.83, 1.83, 1.83, 1.83, 1.83, 1.83]}, "guest_off_its_site_Å": 0.0, "largest_move_of_a_host_atom_Å": 0.24, "the_cell's_moment_μB": 0, "highest_filled_orbital": {"eV": 0.19, "percent_on_the_guest": 0}, "lowest_empty_orbital": {"eV": 1.48, "percent_on_the_guest": 72}}, "+2": {"nearest_atoms_Å": {"F": [1.86, 1.88, 1.88, 1.89, 1.91, 1.91]}, "guest_off_its_site_Å": 0.01, "largest_move_of_a_host_atom_Å": 0.2, "the_cell's_moment_μB": 1, "moment_on_the_guest_μB": 0.85, "highest_filled_orbital": {"eV": 1.6, "percent_on_the_guest": 73}, "lowest_empty_orbital": {"eV": 2.25, "percent_on_the_guest": 77}}, "+1": {"nearest_atoms_Å": {"F": [1.94, 1.94, 1.94, 1.94, 1.94, 1.95]}, "guest_off_its_site_Å": 0.0, "largest_move_of_a_host_atom_Å": 0.2, "the_cell's_moment_μB": 2, "moment_on_the_guest_μB": 1.73, "highest_filled_orbital": {"eV": 2.78, "percent_on_the_guest": 79}, "lowest_empty_orbital": {"eV": 3.51, "percent_on_the_guest": 81}}, "0": {"nearest_atoms_Å": {"F": [2.02, 2.02, 2.02, 2.02, 2.02, 2.02]}, "guest_off_its_site_Å": 0.0, "largest_move_of_a_host_atom_Å": 0.27, "the_cell's_moment_μB": 3, "moment_on_the_guest_μB": 2.64, "highest_filled_orbital": {"eV": 4.44, "percent_on_the_guest": 85}, "lowest_empty_orbital": {"eV": 7.7, "percent_on_the_guest": 91}}, "-1": {"nearest_atoms_Å": {"F": [2.09, 2.1, 2.1, 2.1, 2.12, 2.13]}, "guest_off_its_site_Å": 0.0, "largest_move_of_a_host_atom_Å": 0.4, "the_cell's_moment_μB": 2, "moment_on_the_guest_μB": 1.77, "highest_filled_orbital": {"eV": 8.69, "percent_on_the_guest": 93}, "lowest_empty_orbital": {"eV": 9.59, "percent_on_the_guest": 93}}, "-2": {"nearest_atoms_Å": {"F": [2.06, 2.07, 2.09, 2.1, 2.41, 2.59]}, "guest_off_its_site_Å": 0.64, "largest_move_of_a_host_atom_Å": 1.85, "the_cell's_moment_μB": 3, "moment_on_the_guest_μB": 2.67, "highest_filled_orbital": {"eV": 6.24, "percent_on_the_guest": 88}, "lowest_empty_orbital": {"eV": 8.81, "percent_on_the_guest": 92}}}}, "HSE06": {"moments_and_shares": "Hirshfeld's and Voronoi's, in our DFT code", "nearest_atoms_of_the_replaced_atom_Å": {"F": [1.8, 1.8, 1.8, 1.8, 1.8, 1.8]}, "by_charge": {"+3": {"nearest_atoms_Å": {"F": [1.81, 1.81, 1.81, 1.81, 1.81, 1.81]}, "guest_off_its_site_Å": 0.0, "largest_move_of_a_host_atom_Å": 0.24, "the_cell's_moment_μB": 0, "highest_filled_orbital": {"eV": 0.21, "percent_on_the_guest": 0}, "lowest_empty_orbital": {"eV": 3.21, "percent_on_the_guest": 62}}, "+2": {"nearest_atoms_Å": {"F": [1.84, 1.84, 1.87, 1.87, 1.88, 1.88]}, "guest_off_its_site_Å": 0.0, "largest_move_of_a_host_atom_Å": 0.18, "the_cell's_moment_μB": 1, "moment_on_the_guest_μB": 0.79, "highest_filled_orbital": {"eV": 1.78, "percent_on_the_guest": 61}, "lowest_empty_orbital": {"eV": 4.12, "percent_on_the_guest": 66}}, "+1": {"nearest_atoms_Å": {"F": [1.93, 1.93, 1.93, 1.93, 1.93, 1.93]}, "guest_off_its_site_Å": 0.0, "largest_move_of_a_host_atom_Å": 0.19, "the_cell's_moment_μB": 2, "moment_on_the_guest_μB": 1.64, "highest_filled_orbital": {"eV": 2.93, "percent_on_the_guest": 67}, "lowest_empty_orbital": {"eV": 5.41, "percent_on_the_guest": 70}}, "0": {"nearest_atoms_Å": {"F": [2.01, 2.01, 2.01, 2.01, 2.01, 2.01]}, "guest_off_its_site_Å": 0.0, "largest_move_of_a_host_atom_Å": 0.26, "the_cell's_moment_μB": 3, "moment_on_the_guest_μB": 2.52, "highest_filled_orbital": {"eV": 4.7, "percent_on_the_guest": 72}, "lowest_empty_orbital": {"eV": 9.45, "percent_on_the_guest": 74}}, "-1": {"nearest_atoms_Å": {"F": [2.07, 2.07, 2.08, 2.08, 2.09, 2.11]}, "guest_off_its_site_Å": 0.01, "largest_move_of_a_host_atom_Å": 0.38, "the_cell's_moment_μB": 2, "moment_on_the_guest_μB": 1.71, "highest_filled_orbital": {"eV": 9.03, "percent_on_the_guest": 76}, "lowest_empty_orbital": {"eV": 11.33, "percent_on_the_guest": 1}}}}, "DD-RSH-CAM": {"moments_and_shares": "Hirshfeld's and Voronoi's, in our DFT code", "nearest_atoms_of_the_replaced_atom_Å": {"F": [1.77, 1.77, 1.77, 1.77, 1.77, 1.77]}, "by_charge": {"+3": {"nearest_atoms_Å": {"F": [1.77, 1.78, 1.78, 1.78, 1.78, 1.78]}, "guest_off_its_site_Å": 0.0, "largest_move_of_a_host_atom_Å": 0.27, "the_cell's_moment_μB": 0, "highest_filled_orbital": {"eV": 0.12, "percent_on_the_guest": 0}, "lowest_empty_orbital": {"eV": 7.46, "percent_on_the_guest": 64}}, "+2": {"nearest_atoms_Å": {"F": [1.79, 1.81, 1.84, 1.85, 1.85, 1.85]}, "guest_off_its_site_Å": 0.01, "largest_move_of_a_host_atom_Å": 0.2, "the_cell's_moment_μB": 1, "moment_on_the_guest_μB": 0.81, "highest_filled_orbital": {"eV": 1.56, "percent_on_the_guest": 60}, "lowest_empty_orbital": {"eV": 8.72, "percent_on_the_guest": 67}}, "+1": {"nearest_atoms_Å": {"F": [1.91, 1.91, 1.91, 1.91, 1.91, 1.91]}, "guest_off_its_site_Å": 0.0, "largest_move_of_a_host_atom_Å": 0.22, "the_cell's_moment_μB": 2, "moment_on_the_guest_μB": 1.67, "highest_filled_orbital": {"eV": 2.88, "percent_on_the_guest": 66}, "lowest_empty_orbital": {"eV": 10.24, "percent_on_the_guest": 72}}, "0": {"nearest_atoms_Å": {"F": [1.98, 1.98, 1.99, 1.99, 1.99, 1.99]}, "guest_off_its_site_Å": 0.01, "largest_move_of_a_host_atom_Å": 0.29, "the_cell's_moment_μB": 3, "moment_on_the_guest_μB": 2.56, "highest_filled_orbital": {"eV": 5.12, "percent_on_the_guest": 73}, "lowest_empty_orbital": {"eV": 14.93, "percent_on_the_guest": 72}}, "-1": {"nearest_atoms_Å": {"F": [2.06, 2.07, 2.07, 2.08, 2.08, 2.1]}, "guest_off_its_site_Å": 0.01, "largest_move_of_a_host_atom_Å": 0.43, "the_cell's_moment_μB": 2, "moment_on_the_guest_μB": 1.73, "highest_filled_orbital": {"eV": 10.25, "percent_on_the_guest": 77}, "lowest_empty_orbital": {"eV": 16.35, "percent_on_the_guest": 1}}, "-2": {"nearest_atoms_Å": {"F": [1.99, 2.04, 2.11, 2.11, 2.3], "Al": [2.59]}, "guest_off_its_site_Å": 0.78, "largest_move_of_a_host_atom_Å": 1.79, "the_cell's_moment_μB": 3, "moment_on_the_guest_μB": 2.68, "highest_filled_orbital": {"eV": 9.03, "percent_on_the_guest": 39}, "lowest_empty_orbital": {"eV": 16.16, "percent_on_the_guest": 26}}, "-3": {"nearest_atoms_Å": {"F": [2.05, 2.08, 2.09, 2.11, 2.22], "Al": [2.44]}, "guest_off_its_site_Å": 0.22, "largest_move_of_a_host_atom_Å": 2.25, "the_cell's_moment_μB": 2, "moment_on_the_guest_μB": 1.8, "highest_filled_orbital": {"eV": 10.32, "percent_on_the_guest": 71}, "lowest_empty_orbital": {"eV": 16.33, "percent_on_the_guest": 5}}}}}, "structure": {"host": {"relaxed_in": "r²SCAN", "relaxed_by": "our DFT code", "cell": {"a": 4.884, "c": 12.484}, "sites": [["Al", "6b", 0, 0, 0], ["F", "18e", 0.4135, 0, 0.25]], "starting_structure": "a measured one from the Crystallography Open Database"}, "defect_in_r²SCAN": {"supercell_vectors_Å": [[-4.884, -8.459, 0.0], [-9.768, 0.0, 0.0], [-4.884, -2.82, -8.323]], "the_16_nearest_atoms_from_the_guest_by_charge_Å": {"+3": [["F", -1.49, -0.15, 1.05], ["F", -0.87, 1.21, -1.06], ["F", 0.88, -1.21, 1.05], ["F", -0.61, -1.36, -1.06], ["F", 0.62, 1.36, 1.06], ["F", 1.49, 0.15, -1.06], ["F", -1.34, 3.09, 0.96], ["F", 2.01, 2.71, -0.96], ["F", -3.35, 0.38, -0.96], ["F", -2.01, -2.72, 0.97], ["F", 3.36, -0.39, 0.96], ["F", 1.35, -3.1, -0.96], ["F", -1.01, 1.73, 3.04], ["F", -2.01, -0.01, -3.04], ["F", 1.0, 1.74, -3.04], ["F", 2.01, 0.01, 3.04]], "+2": [["F", -0.91, 1.2, -1.09], ["F", 1.51, 0.22, -1.1], ["F", 0.92, -1.21, 1.1], ["F", -1.5, -0.24, 1.12], ["F", -0.6, -1.45, -1.09], ["F", 0.62, 1.43, 1.1], ["F", -3.37, 0.37, -0.97], ["F", -1.37, 3.11, 0.99], ["F", 3.38, -0.38, 0.99], ["F", 2.02, 2.74, -0.98], ["F", 1.38, -3.12, -0.97], ["F", -2.01, -2.76, 1.0], ["Al", 0.03, -2.94, -2.15], ["Al", -0.02, 2.93, 2.17], ["Al", -2.55, 1.44, -2.16], ["Al", 2.54, 1.49, -2.16]], "+1": [["F", -0.59, -1.46, -1.14], ["F", 1.57, 0.23, -1.13], ["F", 0.97, -1.24, 1.14], ["F", -1.57, -0.22, 1.13], ["F", -0.97, 1.24, -1.14], ["F", 0.59, 1.46, 1.14], ["F", 1.39, -3.12, -1.0], ["F", -2.01, -2.76, 1.0], ["F", -1.39, 3.12, 1.0], ["F", 2.01, 2.77, -1.0], ["F", -3.4, 0.36, -1.0], ["F", 3.4, -0.36, 1.0], ["Al", 0.01, -2.89, -2.14], ["Al", -2.5, -1.45, 2.14], ["Al", 2.5, 1.46, -2.14], ["Al", -2.51, 1.44, -2.14]], "0": [["F", -1.65, -0.22, 1.15], ["F", -1.01, 1.32, -1.15], ["F", 1.65, 0.21, -1.14], ["F", -0.64, -1.54, -1.14], ["F", 0.64, 1.54, 1.15], ["F", 1.01, -1.32, 1.15], ["Al", -2.48, 1.45, -2.12], ["Al", 2.49, 1.43, -2.12], ["F", 2.01, 2.77, -1.0], ["F", -1.4, 3.13, 1.0], ["Al", -2.49, -1.43, 2.12], ["Al", 0.01, 2.87, 2.12], ["F", -2.01, -2.78, 1.0], ["Al", -0.01, -2.88, -2.12], ["Al", 2.49, -1.45, 2.12], ["F", 1.4, -3.13, -1.0]], "-1": [["F", 1.01, -1.4, 1.19], ["F", -1.02, 1.4, -1.18], ["F", -0.73, -1.58, -1.17], ["F", 0.73, 1.58, 1.18], ["F", 1.76, 0.15, -1.17], ["F", -1.76, -0.15, 1.18], ["Al", -0.03, -2.85, -2.1], ["Al", 2.49, 1.41, -2.1], ["Al", -2.49, -1.4, 2.1], ["Al", 0.02, 2.86, 2.11], ["Al", 2.47, -1.45, 2.11], ["Al", -2.47, 1.45, -2.11], ["F", 1.4, -3.13, -1.0], ["F", 2.01, 2.78, -1.0], ["F", -2.02, -2.78, 1.01], ["F", -1.4, 3.13, 1.01]], "-2": [["F", -1.66, 1.17, -0.3], ["F", 0.98, 1.6, 0.87], ["F", -0.25, -1.47, -1.47], ["F", 1.63, -1.14, 0.66], ["F", -0.12, 1.46, -1.91], ["F", 2.1, 0.35, -1.47], ["Al", -1.74, -1.18, 1.58], ["F", -1.49, -2.83, 0.69], ["F", -0.44, -1.61, 2.81], ["Al", -1.82, 1.53, -2.3], ["F", -0.51, 1.93, 2.79], ["F", -3.31, -0.93, 0.56], ["Al", 0.51, 3.01, 1.77], ["F", -0.91, 3.36, 0.71], ["F", -2.36, 0.16, 2.76], ["F", -3.19, 0.38, -1.73]]}}}, "notes": {"on all the methods": ["Charges from +3 to −3 were calculated, in a supercell of 64 atoms whose images lie 9.8 Å apart. There, at one mean-value k-point, away from Γ, VASP relaxed 89 defect structures with PBEsol, and then, with r²SCAN, the best at each charge that the defect held. A relaxation stops, often at its first step in the second functional, once it is predicted to gain under 4 meV more in the first or 8 meV in the second (16 after its first step), and that gain is counted. One that runs out of steps may have up to 50 meV left. The size correction (after Kumagai and Oba) uses a static permittivity of 4.7 to 5.0 by axis. Of the structures in PBEsol, 48 began from random distortions, at charges of +3, +2, +1, 0, −1 and −2, and eleven of these came to no usable end. Where PBEsol left other forms near the best there, the lowest few were relaxed in r²SCAN too. Last, five in PBEsol began from the best structure of a nearby charge. That stage found no clearly lower state that is counted. Since the first supercell's size can decide between close structures, one more of them, at a charge of −2, was relaxed in r²SCAN in a larger one too. For the charge −2 such a structure lies 0.15 eV (1% of HSE06's gap) below the earlier choice there, and 0.02 eV below it in the first supercell. It takes that one's place in both cells. Unless it was supplied later, a structure that was replaced didn't go on to the hybrids, in which it could be the lower. After all that, one more structure was supplied, since other runs of ours suggested a lower state or a further stable charge. At −3 there was one from an earlier pass of this study, which only a hybrid had reached. That one was relaxed in r²SCAN in the first supercell and, if it was sound there, in the larger one, which decides. At −3 it came to no usable end in r²SCAN.", "Only the nearest neighbours are listed, so longer bonds may be left out.", "Every value leaves out spin–orbit coupling, which in r²SCAN hardly changes the host's gap.", "The host was relaxed with its symmetry kept. On a coarser k-mesh that both codes took, VASP's gap with the supercell's PAW files differs from our DFT code's in HSE06 by −0.041 eV (−0.4%), and in DD-RSH-CAM by −0.172 eV (−1.1%). The conduction-band bottom is set by our DFT code's gap, so depths below it from VASP's cells would change by as much against VASP's own.", "DD-RSH-CAM's share of exact exchange comes from the electronic permittivity in r²SCAN, and wasn't made self-consistent. Fitted to the screening in the random-phase approximation on r²SCAN's bands, its inverse range is 1.55 Å⁻¹.", "The search can still miss a lower structure. In 91 settled defects of a random sample, twelve further random starting structures at each charge that they held lowered the least energy at some Fermi level by over 0.1 eV in 11, in r²SCAN's first supercell. The median of those falls was 0.4 eV (17% of the gap), and the largest 1.9 eV. Counting unstable charges too, 27 of 424 states fell by over 0.1 eV. This record's values include no such further random structures.", "To scale any error here, 0.1 eV is 0.95% of this crystal's gap in HSE06. The tests and other runs of ours that the methods' notes cite mostly used earlier builds of the programs."], "on r²SCAN": ["At a charge of −3, HSE06's search found another spin lower, by up to 0.40 eV. That may not have been run or counted in r²SCAN, so its energy there may be too high, and a level wrong or missing.", "Aligned by the mean electrostatic potential, HSE06's valence-band top lies 1.18 eV below r²SCAN's, and its conduction-band bottom 0.26 eV above r²SCAN's, whose gap is 9.08 eV with the supercell's settings. Unless it is said below, a deep level stays put while those edges move, so its depth changes by that edge's shift.", "With r²SCAN, VASP also relaxed the states that are stable or nearly so in a larger supercell, of 152 atoms whose images lie 12.5 Å apart, and corrected them likewise. That changed their energies by +0.31 eV at +3, +0.16 eV at +2, +0.07 eV at +1, −0.03 eV at 0, −0.19 eV at −1 and −0.18 eV at −2. The results include those changes, while the structures and the relaxation that follows a capture are the first cell's. Any other charge takes the change of the nearest one that was repeated, or of that one's earlier structure where the larger cell chose another. Counting from the valence-band top, and with the structures that the larger cell chose, the first cell alone gave (+3/+2) at 0.94 eV; (+2/+1) at 2.56 eV; (+1/0) at 4.69 eV; (0/−1) at 9.75 eV; (−1/−2) at 10.37 eV. A still larger cell might move (+3/+2), (+1/0) and (0/−1) by up to as much again, either way.", "At a charge of +3, it has 6 F at 1.83 Å, where Al had 6 F at 1.80 Å. At a charge of +2, with one unpaired electron and 89% of the atoms' spin on one Mo, it has 6 F at 1.86 to 1.91 Å, where Al had 6 F at 1.80 Å. At a charge of +1, with two unpaired electrons and 91% of the atoms' spin on one Mo, it has 6 F at 1.94 Å, where Al had 6 F at 1.80 Å. At a charge of 0, with three unpaired electrons and 93% of the atoms' spin on one Mo, it has 6 F at 2.02 Å, where Al had 6 F at 1.80 Å. At a charge of −1, with two unpaired electrons and 95% of the atoms' spin on one Mo, it has 6 F at 2.09 to 2.13 Å, where Al had 6 F at 1.80 Å.", "At a charge of +1 the defect can capture an electron from the conduction-band bottom, which frees 5.92 eV. The atoms then move, by 1.3 amu^½ Å in mass-weighted distance, and give 1.43 eV to phonons, so the emission peaks at 4.49 eV. Of that relaxation, 0.69 eV is the correction for the cell's size, mostly for the ions' polarisation beyond it. The motion and its forces are only those within the cell. By the forces that set off that motion, the phonons' mean energy is 87 meV, and so the Huang–Rhys factor is 16. That makes the band 0.83 eV wide at half its height in the cold, and 0.86 eV at 300 K. The two states' parabolas cross 3.5 eV up, which is the classical barrier to capture without light. Any error in HSE06's gap passes into these energies. Stiff modes rule the phonons' mean energy, so the Huang–Rhys factor is a lower bound. This isn't the light of a transition within Mo's own d or f shells, which wasn't calculated. In our tests of an earlier version of this method in GaN, emission peaks were 0.15 to 0.9 eV too low, or 4 to 26% of its gap.", "Where Mo has a partly filled d or f shell, its levels are less sure, since r²SCAN misplaces such a shell. That near the conduction-band bottom, and at so high a charge, (−1/−2) may not lie in the gap at all, given the error of the correction for the cell's size.", "With the Fermi level at the valence-band top, the formation energy is 33.24 eV at a charge of −3. By these runs that charge is never stable, and in a larger cell the defect may not keep it.", "F₂ is taken as no richer than at 1000 K and 1 bar, and all else is at 0 K. With the Fermi level less than 4.00 eV above the valence-band top, or less than 0.33 eV below the conduction-band bottom, its energy is below zero, so it would form until it had pushed the Fermi level back.", "The size correction reaches 4.0 eV in the first supercell, so the energy at a charge of +3 and +2 is less sure. The level (+3/+2) lies inside r²SCAN's own valence band, and would leave the gap if it moved with that edge to HSE06's. The level (−1/−2) lies inside r²SCAN's own conduction band, and would leave the gap if it moved with that edge to HSE06's. By this method, the last hole at a charge of +3 is bound hardly more deeply, if at all, than one that traps itself in the perfect crystal, which gains 1.62 eV with its self-interaction avoided. So it may belong or pass to the host, and that charge may not be stable. Its structure at a charge of −2 isn't described here, and may differ by bonds that are broken or made. HSE06 often makes so wide a gap too narrow, by a few tenths of an eV or, in the widest, by over 2 eV, so levels may lie further from one edge or both than is given, and one just inside the true gap may be missed. The edges' error also passes into the formation energies of charged states, and of those with a shallow or localised carrier.", "The chemical potentials rest on energies at 0 K in r²SCAN, by our DFT code, of the elements, the host and any competing phases, each relaxed within its symmetry and searched for lower magnetic states in small cells. Those phases were picked from lists of known and predicted crystals by earlier calculations and learned potentials' estimates, so one may have been missed. Unmeasured cells that seem to be only the host with a little of the guest weren't counted.", "The formation energy depends only on the difference between the two chemical potentials, and other pairs may give the same."], "on HSE06": ["Our DFT code then relaxed the perfect cell and eleven of the defect's structures in HSE06, on the same lattice. The perfect cell's atoms moved by up to 0.01 Å, which gained 0.02 eV, and the defect's structures were given the same moves beforehand. The valence-band top and the gap of 10.54 eV are HSE06's by our DFT code for the crystal's own cell, whose atoms were relaxed likewise, but on a k-mesh and with its symmetry kept. That widened the gap by 0.03 eV.", "At each structure's end our DFT code searched for a lower electronic state, with the net spin free. The atoms were held in that search, so it can miss a state that is lower only once they have moved. At a charge of −3 the state that counts is that search's, with two unpaired electrons, and lies 0.40 eV below the state with no net spin from which the search began, which is part of its gain on relaxing.", "At a charge of −3 the defect was also relaxed from the structure and spin that it has in DD-RSH-CAM, which gave the state that counts, whose gain on relaxing is from there. At a charge of −2 the defect was also relaxed from the structure and spin that it has in DD-RSH-CAM, which gave no clearly lower state that it holds tightly. Last, this hybrid relaxed the defect straight from each supplied structure. At −3 that gave no clearly lower state that is counted.", "With r²SCAN, VASP also relaxed the states that are stable or nearly so in a larger supercell, of 152 atoms whose images lie 12.5 Å apart, and corrected them likewise. That changed their energies by +0.31 eV at +3, +0.16 eV at +2, +0.07 eV at +1, −0.03 eV at 0, −0.19 eV at −1 and −0.18 eV at −2. HSE06 wasn't run in that cell, and its energies at those charges are given the same changes. A still larger cell might move a level by up to as much again, either way. Any other charge takes the change of the nearest one that was repeated, or of that one's earlier structure where the larger cell chose another.", "As the Fermi level rises through the gap, the defect's charge goes from +3 to +2, then +1, then 0, then −1. (+3/+2) lies 0.58 eV above the valence-band top and 9.96 eV below the conduction-band bottom. (+2/+1) lies 2.28 eV above the valence-band top and 8.27 eV below the conduction-band bottom. (+1/0) lies 4.49 eV above the valence-band top and 6.06 eV below the conduction-band bottom. (0/−1) lies 9.41 eV above the valence-band top and 1.13 eV below the conduction-band bottom.", "Counting from the valence-band top, the study from r²SCAN's energies, in HSE06's gap of 10.52 eV on r²SCAN's structure, has (+3/+2) at 0.79 eV; (+2/+1) at 2.47 eV; (+1/0) at 4.59 eV; (0/−1) at 9.60 eV; (−1/−2) at 10.38 eV.", "At a charge of +3, it has 6 F at 1.81 Å, where Al had 6 F at 1.80 Å. At a charge of +2, with one unpaired electron and 79% of the atoms' spin on one Mo, it has 6 F at 1.84 to 1.88 Å, where Al had 6 F at 1.80 Å. At a charge of +1, with two unpaired electrons and 82% of the atoms' spin on one Mo, it has 6 F at 1.93 Å, where Al had 6 F at 1.80 Å. At a charge of 0, with three unpaired electrons and 84% of the atoms' spin on one Mo, it has 6 F at 2.01 Å, where Al had 6 F at 1.80 Å. At a charge of −1, with two unpaired electrons and 86% of the atoms' spin on one Mo, it has 6 F at 2.07 to 2.11 Å, where Al had 6 F at 1.80 Å.", "The defect's own relaxation in HSE06 gained 0.07 eV at +3, 0.06 eV at +2, 0.02 eV at +1, 0.01 eV at 0, 0.01 eV at −1, 0.02 eV at −2 and 0.81 eV at −3.", "At a charge of +1 the defect can capture an electron from the conduction-band bottom, which frees 6.06 eV. The atoms then move, by 1.3 amu^½ Å in mass-weighted distance, and give 1.52 eV to phonons, so the emission peaks at 4.54 eV. Of that relaxation, 0.69 eV is the correction for the cell's size, mostly for the ions' polarisation beyond it. The motion and its forces are only those within the cell. By the forces that set off that motion, the phonons' mean energy is 88 meV, and so the Huang–Rhys factor is 17. That makes the band 0.86 eV wide at half its height in the cold, and 0.89 eV at 300 K. The two states' parabolas cross 3.4 eV up, which is the classical barrier to capture without light. Any error in HSE06's gap passes into these energies. Stiff modes rule the phonons' mean energy, so the Huang–Rhys factor is a lower bound. This isn't the light of a transition within Mo's own d or f shells, which wasn't calculated. This hybrid's light, as it's calculated here, wasn't checked against measurement.", "Where Mo has a partly filled d or f shell, its levels are less sure, since its starting structures and spins come mostly from semilocal functionals, and a hybrid too can misplace such a shell.", "In the study in r²SCAN, the last hole at a charge of +3 is bound hardly more deeply, if at all, than one that traps itself in the perfect crystal, which gains 1.62 eV with its self-interaction avoided. So it may belong or pass to the host, and that charge may not be stable. HSE06 often makes so wide a gap too narrow, by a few tenths of an eV or, in the widest, by over 2 eV, so levels may lie further from one edge or both than is given, and one just inside the true gap may be missed."], "on DD-RSH-CAM": ["Our DFT code then relaxed the perfect cell and ten of the defect's structures in DD-RSH-CAM, on the same lattice. The perfect cell's atoms moved by up to 0.14 Å, which gained 0.98 eV, and the defect's structures were given the same moves beforehand. The valence-band top and the gap of 15.53 eV are DD-RSH-CAM's by our DFT code for the crystal's own cell, whose atoms were relaxed likewise, but on a k-mesh and with its symmetry kept. That widened the gap by 0.12 eV. DD-RSH-CAM's share of exact exchange falls from 100% at short range to 51% at long range, which is the inverse of the crystal's electronic permittivity, and is half way between at 0.3 Å.", "At each structure's end our DFT code searched for a lower electronic state, with the net spin free. The atoms were held in that search, so it can miss a state that is lower only once they have moved. At a charge of −3 the state that counts is that search's, with two unpaired electrons, and lies 1.15 eV below the state with no net spin from which the search began, which is part of its gain on relaxing.", "At a charge of −2 the defect was also relaxed from the structure and spin that it has in HSE06, which gave no clearly lower state that it holds tightly. Last, this hybrid relaxed the defect straight from each supplied structure. At −3 that gave the state that counts, whose gain on relaxing is from there.", "With r²SCAN, VASP also relaxed the states that are stable or nearly so in a larger supercell, of 152 atoms whose images lie 12.5 Å apart, and corrected them likewise. That changed their energies by +0.31 eV at +3, +0.16 eV at +2, +0.07 eV at +1, −0.03 eV at 0, −0.19 eV at −1 and −0.18 eV at −2. DD-RSH-CAM wasn't run in that cell, and its energies at those charges are given the same changes. A still larger cell might move a level by up to as much again, either way. Any other charge takes the change of the nearest one that was repeated, or of that one's earlier structure where the larger cell chose another.", "As the Fermi level rises through the gap, the defect's charge goes from +3 to +2, then +1, then 0, then −1, then −2, then −3. (+3/+2) lies 2.43 eV above the valence-band top and 13.10 eV below the conduction-band bottom. (+2/+1) lies 4.46 eV above the valence-band top and 11.07 eV below the conduction-band bottom. (+1/0) lies 7.12 eV above the valence-band top and 8.40 eV below the conduction-band bottom. (0/−1) lies 12.89 eV above the valence-band top and 2.64 eV below the conduction-band bottom. (−1/−2) lies 14.51 eV above the valence-band top and 1.02 eV below the conduction-band bottom. (−2/−3) lies 14.74 eV above the valence-band top and 0.78 eV below the conduction-band bottom.", "Counting from the valence-band top, the study from r²SCAN's energies, in HSE06's gap of 10.5 eV, has (+3/+2) at 0.79 eV; (+2/+1) at 2.47 eV; (+1/0) at 4.59 eV; (0/−1) at 9.60 eV; (−1/−2) at 10.38 eV. That puts (+3/+2) 9.72 eV, (+2/+1) 8.05 eV, (+1/0) 5.92 eV, (0/−1) 0.92 eV and (−1/−2) 0.14 eV below HSE06's conduction-band bottom.", "At a charge of +3, it has 6 F at 1.78 Å, where Al had 6 F at 1.77 Å. At a charge of +2, with one unpaired electron and 80% of the atoms' spin on one Mo, it has 6 F at 1.79 to 1.85 Å, where Al had 6 F at 1.77 Å. At a charge of +1, with two unpaired electrons and 83% of the atoms' spin on one Mo, it has 6 F at 1.91 Å, where Al had 6 F at 1.77 Å. At a charge of 0, with three unpaired electrons and 85% of the atoms' spin on one Mo, it has 6 F at 1.99 Å, where Al had 6 F at 1.77 Å. At a charge of −1, with two unpaired electrons and 87% of the atoms' spin on one Mo, it has 6 F at 2.06 to 2.10 Å, where Al had 6 F at 1.77 Å.", "The defect's own relaxation in DD-RSH-CAM gained 0.14 eV at +3, 0.09 eV at +2, 0.04 eV at +1, 0.06 eV at 0, 0.12 eV at −1, 0.46 eV at −2 and 1.16 eV at −3.", "At a charge of +1 the defect can capture an electron from the conduction-band bottom, which frees 8.40 eV. The atoms then move, by 1.2 amu^½ Å in mass-weighted distance, and give 1.59 eV to phonons, so the emission peaks at 6.81 eV. Of that relaxation, 0.71 eV is the correction for the cell's size, mostly for the ions' polarisation beyond it. The motion and its forces are only those within the cell. By the forces that set off that motion, the phonons' mean energy is 95 meV, and so the Huang–Rhys factor is 17. That makes the band 0.91 eV wide at half its height in the cold, and 0.94 eV at 300 K. The two states' parabolas cross 7.3 eV up, which is the classical barrier to capture without light. Any error in DD-RSH-CAM's gap passes into these energies. Stiff modes rule the phonons' mean energy, so the Huang–Rhys factor is a lower bound. This isn't the light of a transition within Mo's own d or f shells, which wasn't calculated. This hybrid's light, as it's calculated here, wasn't checked against measurement.", "Where Mo has a partly filled d or f shell, its levels are less sure, since its starting structures and spins come mostly from semilocal functionals, and a hybrid too can misplace such a shell.", "The charge −2 is stable by only 0.12 eV, which is within this method's error, so it may not be stable at all. In the study in r²SCAN, the last hole at a charge of +3 is bound hardly more deeply, if at all, than one that traps itself in the perfect crystal, which gains 1.62 eV with its self-interaction avoided. So it may belong or pass to the host, and that charge may not be stable. In our tests on seven alkali halides, DD-RSH-CAM's gap was within 0.45 eV of the measured one in five, and 0.8 and 1.3 eV too wide in the two fluorides. So this gap may be too wide, and levels may lie nearer one edge or both than is given."]}, "run_times": ["HSE06 single point, with a search for lower states, in our DFT code, 2 runs (64 atoms): 109 to 403 s each on 8 vCPUs (AMD EPYC, Intel Xeon).", "HSE06 relaxation, with a search for lower states, in our DFT code, 13 runs (64 atoms): 71 to 3,873 s each on 8 vCPUs (AMD EPYC, Intel Xeon).", "HSE06 band edges of the host in our DFT code (8 atoms): 6 s on 16 vCPUs (AMD EPYC).", "HSE06 relaxation of the host's own cell in our DFT code (8 atoms): 19 s on 8 vCPUs (AMD EPYC).", "HSE06 band edges of the host in our DFT code (8 atoms): 10 s on 8 vCPUs (AMD EPYC).", "DD-RSH-CAM single point, with a search for lower states, in our DFT code, 2 runs (64 atoms): 190 to 378 s each on 8 vCPUs (AMD EPYC, Intel Xeon).", "DD-RSH-CAM relaxation, with a search for lower states, in our DFT code, 13 runs (64 atoms): 182 to 5,380 s each on 8 vCPUs (AMD EPYC, Intel Xeon).", "DD-RSH-CAM band edges of the host in our DFT code (8 atoms): 11 s on 16 vCPUs (AMD EPYC).", "DD-RSH-CAM relaxation of the host's own cell in our DFT code (8 atoms): 32 s on 8 vCPUs (AMD EPYC).", "DD-RSH-CAM band edges of the host in our DFT code (8 atoms): 18 s on 8 vCPUs (AMD EPYC).", "HSE06 single point of a reference in our DFT code, 2 runs (1 atoms): 11 to 21 s each on 8 vCPUs (AMD EPYC).", "r²SCAN single point, with a search for lower states, in our DFT code, 7 runs (64 atoms): 21 to 126 s each on 8 vCPUs (AMD EPYC).", "r²SCAN single point of a reference in our DFT code, 2 runs (1 atoms): 3 to 4 s each on 8 vCPUs (AMD EPYC).", "G₀W₀ of the host in our DFT code (8 atoms): 5 s on 16 vCPUs (AMD EPYC).", "G₀W₀ of a doped supercell in our DFT code (64 atoms): 25 s on 16 vCPUs (AMD EPYC)."]}